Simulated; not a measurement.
{"step": "Mo(PhEt)* + O* → Mo(cyclo[C(CHCH3)CHCHCHCHCH])* + OH*", "abbreviations": {"PhEt": "ethylbenzene, C8H10"}, "face": "Mo(321)", "about": "Part of a network of reactions for the thermal atomic layer deposition of Mo on itself. The slab was cut from the crystal at rev-vdW-DF2's lattice (a = 3.149 Å), and is 8.2 Å thick, with its lowest 45% of atoms held. It has narrow (110) terraces, between close-packed steps. In rev-vdW-DF2's tests of this slab with Cl, CO and an adatom, a finer k-mesh than the energies' moved an energy of adsorption by up to 0.02 eV (0.9%), a wider cell (where the site was the same) by 0.010 eV (0.5%), and more held layers by 0.007 eV (0.4%), where the percentages are of those energies' mean size.", "method": "Plane-wave PAW DFT in our DFT code. rev-vdW-DF2 made the structures and vibrations, from starts that learned potentials proposed, and r²SCAN+rVV10, optB88-vdW and RPBE are single points on those structures. optB88-vdW is close kin to rev-vdW-DF2, so their agreement shows little, and RPBE has no dispersion, so it binds large fragments too weakly. A star marks what is adsorbed. Each fragment is alone in its cell on a clean face, where a film that grows is crowded and rough. Energies are electronic, with no zero-point energy unless they say so. The slab is Mo99, with its lowest 45 atoms held, in a cell of 1.67 nm² by 27.5 Å, with a dipole correction. Its k-mesh is 2×2 shifted for structures and 2×2 shifted for energies, which are extrapolated from a Gaussian smearing of 0.2 eV. Each energy had a search for lower electronic states. rev-vdW-DF2's also tested for a magnet, and the other methods have spin only where it found one. Wavenumbers are with the slab held still, so by the reduced mass the stretch of a bond to one of its atoms is too low, by up to about half where that atom is much the lighter. Reactants and products are each at their lowest found, and apart, from runs that aren't among those timed here. Atoms count as bonded within 1.22 times the sum of their covalent radii plus 0.1 Å, and hollows of different stacking aren't told apart.", "search": "The learned potential PET-MAD began 18 scans and 40 guesses with the bonds half made, and refined the lowest, which it also tried at 24 other places. Another learned potential climbed from 32 copies of the lowest tops. DFT tried 3 of the lowest paths, and a lower one may exist. Moves between sites and conformers are taken to be faster than the step. One calculator jumped between all these structures, which is the likely cause of any warning on its trajectory's energy.", "known_errors": ["Against 15 barriers of small molecules on Ru, Rh, Ir and NiAl, derived from measurements (three are those of functionals that match molecular beams, one of them RPBE), the mean absolute error was 0.41 eV (46% of the mean size) in rev-vdW-DF2, 0.50 (55%) in r²SCAN+rVV10, 0.35 (39%) in optB88-vdW and 0.16 (18%) in RPBE. On average rev-vdW-DF2 put the 7 from the gas 0.56 eV (77%) too low, the 5 splittings on the surface 0.29 eV (31%) too low and the 3 recombinations 0.28 eV (22%) too high. In rev-vdW-DF2, 29 differences between them of over 0.2 eV (0.87 on average) were 58% off, and 86% had the right sign. So rev-vdW-DF2 missed our pass mark (0.2 eV and 25%, with differences under 50% off and 85% right in sign). RPBE met it. Trends between faces are barely tested. No measured case had a halogen, a precursor or a large ligand, or was on Mo or a silicide.", "In all 26 whole reactions that were checked against tabulated enthalpies (of metal halides, carbonyls and RuO₄), all four methods put the way from the gaseous precursor to the film too far uphill, by a mean 1.6 to 1.9 eV a molecule (47% to 57% of the mean size). Their spread doesn't show this error, and how it's shared among the steps is unknown.", "A random 162 steps were searched again on PET-MAD alone, about three times as hard and from another seed. In rev-vdW-DF2 its top was over 0.1 eV lower (about 14% of a typical barrier) in 24, and that much higher in 11. Only 10 of the lower ones were converged saddles that lead to the products, and those were at most 0.5 eV lower.", "As a test of the program alone, VASP made r²SCAN+rVV10 single points on the same structures for 1099 steps of smaller fragments without spin. Its barriers differed from our DFT code's by a mean 0.004 eV (0.6% of their mean size), and by at most 0.03."], "outcome": "The top is a saddle that was converged on DFT's forces, with a negative curvature along its mode. DFT relaxations from its two sides gave the structures before and after it. Those could stop at 0.05 eV/Å, so either may be a shelf and no true minimum.", "top_above_the_reactants_eV": {"rev-vdW-DF2": 1.71, "r²SCAN+rVV10": 1.75, "optB88-vdW": 1.74, "RPBE": 1.76, "range": "0.05 eV, 3% of their mean size (0.04 eV without RPBE)"}, "reaction_energy_eV": {"rev-vdW-DF2": 0.2, "r²SCAN+rVV10": 0.22, "optB88-vdW": 0.09, "RPBE": -0.22, "range": "0.44 eV, 241% of their mean size (0.13 eV without RPBE)", "signs": "differ, but only by RPBE's"}, "rates": {"about": "By transition-state theory, at kT/h over the highest in free energy of the top and the two sides, with no tunnelling, diffusion or count of equivalent paths. Where two fragments meet, a constant is per site, and is to be multiplied by both coverages. The adsorbate's atoms vibrate harmonically on a rigid slab, with imaginary modes and those under 50 cm⁻¹ raised to that, which understates the entropy of what is loosely bound.", "°C": [200, 300, 400], "forward": {"rev-vdW-DF2_zero_point_change_to_the_top_eV": -0.12, "rev-vdW-DF2_prefactor_over_the_top_at_300_°C_per_s": "8.6e+12", "log10_rate_constant_per_s": {"rev-vdW-DF2": [-4.0, -1.0, 1.1], "r²SCAN+rVV10": [-4.5, -1.4, 0.8], "optB88-vdW": [-4.4, -1.3, 0.9], "RPBE": [-4.6, -1.5, 0.7], "range": [0.6, 0.5, 0.4], "range_without_RPBE": [0.5, 0.4, 0.3]}}, "backward": {"rev-vdW-DF2_zero_point_change_to_the_top_eV": -0.21, "rev-vdW-DF2_prefactor_over_the_top_at_300_°C_per_s": "2.7e+12", "log10_rate_constant_per_s": {"rev-vdW-DF2": [-1.4, 1.0, 2.7], "r²SCAN+rVV10": [-1.6, 0.8, 2.6], "optB88-vdW": [-2.9, -0.2, 1.7], "RPBE": [-6.5, -3.1, -0.8], "range": [5.1, 4.1, 3.5], "range_without_RPBE": [1.5, 1.2, 1.0]}}}, "in_rev-vdW-DF2": {"apart": {"Mo(PhEt)*": "Mo to 6 Mo; C to 1 Mo (×3); H to 1 Mo; C to 2 Mo (×4)", "O*": "O to 3 Mo", "Mo(cyclo[C(CHCH3)CHCHCHCHCH])*": "Mo to 6 Mo; C to 2 Mo; C to 1 Mo", "OH*": "O to 2 Mo"}, "along_the_path": {"before": {"eV_against_the_top_on_the_structures_mesh": -1.13, "parting_C6–H7_Å": 1.1, "forming_H7–O20_Å": 2.27, "bonded": "Mo to 6 Mo; C to 1 Mo (×4); C to 2 Mo (×2); O to 3 Mo"}, "top": {"eV_against_the_top_on_the_structures_mesh": 0.0, "parting_C6–H7_Å": 1.51, "forming_H7–O20_Å": 1.14, "bonded": "Mo to 6 Mo; C to 1 Mo (×5); H to 1 Mo; C to 2 Mo (×2); O to 3 Mo"}, "after": {"eV_against_the_top_on_the_structures_mesh": -0.5, "parting_C6–H7_Å": 3.79, "forming_H7–O20_Å": 0.97, "bonded": "Mo to 6 Mo; C to 1 Mo (×4); C to 2 Mo (×3); O to 3 Mo"}}, "at_the_top": {"bonds_to_the_slab_Å": {"Mo1–Mo(s)": [2.4, 2.6, 2.67, 2.83, 2.98, 3.05], "C6–Mo(s)": [2.42], "H7–Mo(s)": [2.06], "C9–Mo(s)": [2.42], "C10–Mo(s)": [2.23], "C12–Mo(s)": [2.35, 2.47], "C14–Mo(s)": [2.59], "C16–Mo(s)": [2.24], "C18–Mo(s)": [2.42, 2.59], "O20–Mo(s)": [2.04, 2.1, 2.44]}, "own_bonds_Å": {"C2–C6": 1.54, "C6–C9": 1.48, "C9–C10": 1.42, "C10–C12": 1.46, "C12–C14": 1.47, "Mo1–C16": 2.52, "C14–C16": 1.45, "C9–C18": 1.49, "C16–C18": 1.47}, "bader_charge_e": -2.03, "bader_charges_e": {"Mo1": 0.01, "C2": 0.03, "C6": -0.29, "C9": -0.12, "C10": -0.17, "C12": -0.27, "C14": -0.19, "C16": -0.26, "C18": -0.25, "O20": -1.14}, "work_function_eV": {"clean": 4.46, "with_it": 3.95}, "d_band_centre_of_the_bonded_atoms_when_clean_eV": -0.18, "largest_move_of_a_slab_atom_Å": 0.22, "wavenumbers_cm-1": "780i 71 91 108 118 135 177 193 202 206 228 245 313 323 346 353 425 458 499 505 542 579 616 696 702 721 768 804 831 856 860 920 951 963 1029 1036 1070 1081 1126 1158 1213 1257 1273 1312 1328 1348 1359 1428 1440 1445 1548 2705 2913 2922 2947 2965 2988 3016 3030 3065", "structure_Å": "Mo1 0.00 0.00 0.68; C2 -5.97 -0.50 3.43; H3 -5.54 -1.42 2.98; H4 -5.35 -0.23 4.30; H5 -6.97 -0.76 3.78; C6 -6.02 0.67 2.42; H7 -6.94 -0.26 1.67; H8 -6.59 1.51 2.87; C9 -4.68 1.16 2.02; C10 -4.31 2.50 2.30; H11 -5.01 3.17 2.81; C12 -2.97 2.98 1.99; H13 -2.71 3.95 2.46; C14 -1.90 1.99 1.86; H15 -0.92 2.23 2.29; C16 -2.23 0.59 1.70; H17 -1.61 -0.17 2.26; C18 -3.65 0.23 1.50; H19 -3.87 -0.84 1.64; O20 -7.67 -0.93 1.10; Mo(s) -0.45 -0.80 -1.53; Mo(s) 1.97 0.59 -1.47; Mo(s) -2.44 0.80 -0.52; Mo(s) 0.00 2.20 -0.71; Mo(s) -0.27 -2.96 0.02; Mo(s) 2.06 -1.56 0.02; Mo(s) -6.69 1.09 0.14; Mo(s) -4.48 2.59 0.08; Mo(s) -1.97 3.82 0.04; Mo(s) -4.75 -0.47 -0.74; Mo(s) -7.13 -1.89 -0.68; Mo(s) -9.31 -0.34 0.04"}}, "notes": ["Whatever has over nine atoms other than H is in a wider cell than the rest. Each energy is taken against its own cell's clean slab."], "notes_on_the_results": {"doubts": ["Mo(PhEt)* has a ring that lies on the slab, and holds its Mo by only one carbon, so it's well on the way to splitting."]}, "run_times": ["a search for a fragment's poses with the learned potential PET-MAD (118 atoms): 1,025 s on 16 vCPUs (AMD EPYC).", "a search for a step's saddles with the learned potential PET-MAD (119 atoms): 2,889 s on 16 vCPUs (Intel Xeon).", "rev-vdW-DF2 search for a saddle and its ends in our DFT code, with the learned potential PET-MAD choosing the steps (119 atoms): 3,317 s on 16 vCPUs (AMD EPYC).", "rev-vdW-DF2 relaxation of a slab in our DFT code (99 atoms): 82 s on 16 vCPUs (AMD EPYC).", "rev-vdW-DF2 single point on a slab in our DFT code, with a search for lower electronic states, 3 runs (99 to 119 atoms): 55 to 966 s each on 16 vCPUs (AMD EPYC).", "r²SCAN+rVV10 single point on a slab in our DFT code, with a search for lower electronic states, 2 runs (99 to 119 atoms): 239 to 468 s each on 16 vCPUs (AMD EPYC).", "optB88-vdW single point on a slab in our DFT code, with a search for lower electronic states, 2 runs (99 to 119 atoms): 105 to 121 s each on 16 vCPUs (AMD EPYC, Intel Xeon).", "RPBE single point on a slab in our DFT code, with a search for lower electronic states, 2 runs (99 to 119 atoms): 40 to 83 s each on 16 vCPUs (AMD EPYC).", "searches for saddles and their ends with a learned potential, and not DFT (119 atoms): 34 s on one shared H100.", "rev-vdW-DF2 force constants of an adsorbate by finite differences in our DFT code, 4 runs (119 atoms): 1,156 to 3,169 s each on 16 vCPUs (AMD EPYC, Intel Xeon)."]}